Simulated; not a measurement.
{"formula": "Ir3Zn5", "space_group": "I4/mmm", "property": "plasma frequency and Fermi velocity", "method": {"name": "r²SCAN", "program": "The DFT code and BoltzTraP2 26.3.1", "known_error": "In our tests on 28 metals, its plasma frequencies missed the measured ones by 13% in the median and were mostly too high, most of all in the magnets Fe and FeSn, at 1.7 and 2.6 times the measured."}, "notes": ["BoltzTraP2 interpolated the bands from 180 irreducible k-points. The sums over the Fermi surface are at 300 K, without spin–orbit coupling. The plasma frequency is Drude's, unscreened. All electrons are taken to have one mean free path λ, which isn't calculated. Correlations that make electrons heavier are left out."], "caution": "The crystal's structure or ground state is in some doubt; see the notes after the results.", "values": {"plasma_frequency_eV": 5.69, "rms_fermi_velocity_1e5_m_per_s": 8.22, "resistivity_times_mean_free_path_1e-16_ohm_m2": 12.9, "lowest_plasma_frequency_eV": 5.15, "highest_plasma_frequency_eV": 5.95, "resistivity_times_mean_free_path_along_best_axis_1e-16_ohm_m2": 11.5, "resistivity_times_mean_free_path_along_worst_axis_1e-16_ohm_m2": 17.0}, "structure": {"cell": {"a": 4.283, "c": 11.834}, "sites": [["Ir", "2a", 0, 0, 0], ["Ir", "4e", 0, 0, 0.2507], ["Zn", "2b", 0, 0, 0.5], ["Zn", "8g", 0, 0.5, 0.1272]], "relaxed_in": "r²SCAN", "starting_structure": "a calculated one from the Alexandria database"}, "ground_state": {"method": "r²SCAN", "program": "dft", "energy_above_hull_meV_per_atom": 65, "magnetic_order": "none"}, "notes_on_the_results": {"notes": ["The plasma frequency is 5.95 eV in the ab plane and 5.15 along c, with a root mean square of 5.69. On their own k-mesh, these sums have 0.25 states per eV and atom at the Fermi level.", "The resistivity times λ is 11.5 × 10⁻¹⁶ Ω m² in the ab plane and 17.0 along c, with a harmonic mean of 12.9.", "The remaining notes are on the crystal's structure and ground state.", "The crystal's relaxation began in space group Fmmm with 8 atoms in the primitive cell, and ended within 0.03 Å of the higher symmetry of space group I4/mmm.", "Another structure of this formula, one from Alexandria in space group Cmmm, lies 16 meV per atom below the crystal."]}, "run_times": {"this_property": ["r²SCAN single point with band energies, 2 runs (8 atoms, 400 k-points): 19 s (bands at 87 k-points) and 43 s (bands at 180 k-points) on 4 vCPUs (Intel Xeon).", "r²SCAN single point with band energies (8 atoms, 400 k-points, bands at 320 k-points): 15 s on 16 vCPUs (Intel Xeon).", "BoltzTraP2, band interpolation and Boltzmann transport, 2 runs (8 atoms, 6 bands): 8 s (87 irreducible k-points) and 8 s (180 irreducible k-points) on 4 vCPUs (AMD EPYC).", "Together these used 9.2 vCPU-minutes."]}}